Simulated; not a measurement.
{"formula": "ZrTeSe2", "space_group": "P2_1/m", "property": "relaxed structure and formation energy", "method": {"name": "r²SCAN+rVV10", "program": "dft", "known_error": "On layered crystals in our tests, it missed measured formation enthalpies by 0.08 eV per atom and volumes by 1.9% on average. Its competing phases and elements may have used any of our builds. Put on one zero, their energies agreed within 0.13 meV per atom in nine of ten, but about one magnetic run in fifty ended in another state."}, "notes": ["The values with spin–orbit coupling rest on a further run, with no atom moved. All the others leave it out.", "The hull is built from a list of measured and predicted phases of these elements, in the same method. Most of those were relaxed by a learned potential and then loosely by DFT, which in a few left the potential's cell as it was.", "In our tests the cohesive energies of 22 transition metals missed by 0.4 eV per atom on average, and a compound carries its elements' errors in proportion.", "A label such as Se1 counts that element's sites, in the structure's order.", "The formation energy is relative to ω-Zr (lower in r²SCAN+rVV10 than its usual form), trigonal Te and trigonal Se.", "Our list of phases has no other structure of this formula, so none was compared."], "caution": "Some of these results are doubtful; see the notes after them.", "values": {"formation_energy_eV_per_atom": -1.132, "energy_above_hull_meV_per_atom": 46, "cohesive_energy_eV_per_atom": 4.6, "band_gap_eV": 0.0, "states_at_fermi_level_per_eV_per_atom": 0.05, "unenhanced_sommerfeld_coefficient_mJ_per_K2_per_mol_of_atoms": 0.11, "density_g_per_cm3": 6.08, "volume_Å3_per_atom": 25.73, "magnetic_order": "none", "formation_energy_with_spin_orbit_eV_per_atom": -1.13, "band_gap_with_spin_orbit_eV": 0.0, "states_at_fermi_level_with_spin_orbit_per_eV_per_atom": 0.04, "dimensions_of_bonding": 2, "is_polar": false, "nearest_neighbours_Å": {"Te–Se": 2.57, "Zr–Se": 2.74}, "neighbours": {"Zr": "6 Se at 2.74 to 2.92 Å and 2 Te at 3.00 Å", "Te": "2 Se at 2.57 and 2.98 Å and 2 Zr at 3.00 Å", "Se1": "2 Te at 2.57 and 2.98 Å and 2 Zr at 2.75 Å", "Se2": "4 Zr (2 at 2.74, 1 at 2.89 and 1 at 2.92 Å)"}, "shortest_distances_of_other_pairs_Å": {"Zr–Zr": 3.85}, "lowest_mixture_of_other_formulas": [{"formula": "ZrSe2", "space_group": "P-3m1", "share_of_atoms": 0.75, "formation_energy_eV_per_atom": -1.57, "structure_is_from": "the Materials Project"}, {"formula": "Te", "share_of_atoms": 0.25}], "energy_above_that_mixture_meV_per_atom": 46}, "structure": {"cell": {"a": 5.464, "b": 3.852, "c": 9.927, "beta": 99.87}, "sites": [["Zr", "2e", 0.2025, 0.25, 0.3494], ["Te", "2e", 0.6365, 0.25, 0.8499], ["Se", "2e", 0.0823, 0.25, 0.7999], ["Se", "2e", 0.731, 0.25, 0.4512]], "relaxed_in": "r²SCAN+rVV10", "before_relaxation": {"source": "a calculated one from the Open Quantum Materials Database", "space_group": "P2_1/m", "cell": {"a": 5.501, "b": 3.85, "c": 10.077, "beta": 97.83}, "sites": [["Zr", "2e", 0.2148, 0.25, 0.3506], ["Te", "2e", 0.6021, 0.25, 0.8438], ["Se", "2e", 0.0598, 0.25, 0.7988], ["Se", "2e", 0.7353, 0.25, 0.4504]]}}, "notes_on_the_results": {"notes": ["DFT reaches this structure both by itself and after a learned potential has taken the relaxation's first steps. No distortion of lower symmetry was looked for, except any that an order of spins or orbitals brings, so the crystal may be unstable against one.", "The states at the Fermi level are averaged over about 0.1 eV. Its bands overlap so little that this average may be what gives it most of them, so they and the Sommerfeld coefficient are only rough.", "Through its 6 Se, Zr shares edges with 6 Zr, and corners with 2 Zr (Zr–Se–Zr 140°). That count leaves out Te.", "The strongest bonds, judged by their lengths, form layers, and the shortest contact between those is Te–Se at 4.04 Å.", "No lower state came from starting with parallel spins.", "It has no gap, as the valence and conduction bands overlap, by at least 0.05 eV.", "With spin–orbit coupling it has no gap, as the valence and conduction bands overlap by at least 0.03 eV. Without it there is none, as they overlap by at least 0.05 eV. The two overlaps come from different k-points, so a change in them needn't all be the coupling's.", "Its bands, in r²SCAN+rVV10, touch or overlap only slightly, and that functional can close a real gap."]}, "run_times": {"relaxation_and_ground_state": ["The learned potential PET-MAD, first guess at the structure, which DFT may not use (8 atoms): 16 s on 4 vCPUs (AMD EPYC).", "r²SCAN+rVV10 single point, 3 runs (8 atoms): from 12 s (168 k-points, light settings) to 20 s (48 k-points, spin-polarised) on 4 vCPUs (AMD EPYC), summing to 52 s.", "r²SCAN+rVV10 single point, 3 runs (8 atoms): from 8 s (256 k-points) to 8 s (168 k-points, spin-polarised, light settings) on 16 vCPUs (AMD EPYC), summing to 24 s.", "r²SCAN+rVV10 relaxation, 4 runs (8 atoms): from 8 s (80 k-points, 6 steps) to 32 s (440 k-points, 8 steps) on 16 vCPUs (AMD EPYC), summing to 64 s.", "r²SCAN+rVV10 relaxation (8 atoms, 48 k-points, 8 steps): 20 s on 4 vCPUs (AMD EPYC).", "r²SCAN+rVV10 single point with band energies, 3 runs (8 atoms, 210 k-points): from 8 s (bands at 27 k-points) to 26 s (bands at 1,045 k-points) on 16 vCPUs (AMD EPYC), summing to 46 s.", "r²SCAN+rVV10 single point with band energies (8 atoms, 210 k-points, bands at 11 k-points): 20 s on 4 vCPUs (AMD EPYC).", "r²SCAN+rVV10 single point with density of states (8 atoms, 96 k-points, 768-point k-mesh for the density of states): 11 s on 16 vCPUs (AMD EPYC).", "r²SCAN+rVV10+SOC single point with density of states (8 atoms, 96 k-points, 768-point k-mesh for the density of states): 2.5 min on 16 vCPUs (AMD EPYC).", "r²SCAN+rVV10+SOC single point with band energies (8 atoms, 96 k-points, bands at 15 k-points): 14 s on 16 vCPUs (AMD EPYC).", "Together these used 89 vCPU-minutes."]}}